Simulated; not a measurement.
{"formula": "Mg2FeO4", "space_group": "Cmmm", "property": "magnetic ground state among collinear orders", "method": {"name": "r²SCAN+U (U = 2.5 eV on Fe)", "program": "dft", "known_error": "On oxides and halides with a U in our tests, it told rightly whether a magnet has a net moment or is an antiferromagnet in 158 of 184, missed measured ordered moments by 0.3 μB on average, and gave an order to 10 of 11 that really have none. Its competing phases and elements may have used one too. Put on one zero, their energies agreed within 0.13 meV per atom in nine of ten, but about one magnetic run in fifty ended in another state."}, "notes": ["The moments are spins alone, and a site's is that within a sphere whose radius is about 0.4 of its atom's shortest bond.", "In our tests on oxides, the gap in r²SCAN with a U missed measured ones by 0.5 eV on average, and was about as often too wide as too narrow."], "caution": "Some of these results are doubtful; see the notes after them.", "structure": {"cell": {"a": 5.966, "b": 8.188, "c": 2.919}, "sites": [["Mg", "4e", 0.25, 0.25, 0], ["Fe", "2c", 0.5, 0, 0.5], ["O", "4g", 0.2914, 0, 0], ["O", "4j", 0, 0.2725, 0.5]], "relaxed_in": "r²SCAN+U (U = 2.5 eV on Fe)", "starting_structure": "a calculated one from the Alexandria database"}, "values": {"magnetic_order": "antiferromagnetic", "kind_of_order_is_decided_in_this_method": true, "net_moment_μB_per_formula_unit": 0.0, "site_moments_μB": {"Fe": [1.95, -1.95]}, "list_of_orders": [{"order": "the ground state's order (spins opposed in all of the Fe–Fe pairs at 2.92 Å and none at 5.06 Å)", "energy_meV_per_magnetic_atom": -14.6}, {"order": "spins opposed in all of the Fe–Fe pairs at 2.92 Å and half at 5.06 Å", "energy_meV_per_magnetic_atom": -14.3}, {"order": "spins opposed in all of the Fe–Fe pairs at 2.92 Å and all at 5.06 Å", "energy_meV_per_magnetic_atom": -13.9}, {"order": "spins opposed in half of the Fe–Fe pairs at 2.92 Å and all at 5.06 Å", "energy_meV_per_magnetic_atom": -8.5}, {"order": "parallel spins", "energy_meV_per_magnetic_atom": 0}]}, "ground_state": {"method": "r²SCAN+U", "program": "dft", "energy_above_hull_meV_per_atom": 65}, "notes_on_the_results": {"notes": ["By their coarse meshes of k-points, the list's energies can be several meV off.", "Spins are opposed in all of the Fe–Fe pairs at 2.92 Å. The spins form alternating (001) layers, 2.9 Å apart.", "This is the lowest state found from 13 collinear starts. The list's distances and energies, per Fe, are from rougher runs with fewer k-points, on the structure relaxed from parallel spins. With the two compared states relaxed and with the full k-points, this state lies 15.0 meV per Fe below parallel spins. The list leaves out further states, from −7.9 up.", "The electrons with a U may settle in several states, and this is the lowest that a search found in this cell. With parallel spins, the high-spin state, with moments of up to 3.4 μB, lies 18 meV per atom higher."]}}